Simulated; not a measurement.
{"formula": "C12H9ClN2O2Ru", "space_group": "P-1", "property": "orbital make-up of the electronic states", "method": {"name": "r²SCAN+rVV10, with Löwdin's projections of the states", "program": "our DFT code", "known_error": "In our tests on 61 crystals, our DFT code and VASP agreed within 0.05 eV on a centre and 1 point on a share nine times in ten, but another choice of orbitals often changes a share by 10 to 60% of itself, and typically moves a centre by 0.1 eV, or by 0.3 for an early metal's d and 0.7 for a metal's p."}, "notes": ["Our DFT code projects the states on free atoms' orbitals, made orthogonal by Löwdin's method, and our own script averages over energy, so counts and shares are approximate.", "A shell's centre is the mean energy of the middle 80% of its filled states, over all its element's atoms, and its marks are the means around their 10% and 90% points. Its count includes its share of the bonds, so a formally empty shell has one too.", "Energies are from the valence-band top, and states are counted down to −12 eV. A shell may have gaps between its marks, so its centre is a mean and needn't be a level. Weight in a distant band can pull a mark far out, and the centre too.", "The shares of the highest filled and the lowest empty state are means over any states that are degenerate with them. Those within 0.3 eV can differ, since a flatter band nearby can outweigh that state.", "The rest of the states lies in shells that aren't named, such as most elements' outer s, or in no orbital, as between the atoms. Most metals' empty p shells aren't projected on, so their neighbours' counts and shares take in part of that weight.", "The remaining notes are on the crystal's structure and ground state.", "In a crystal of molecules, the gap in r²SCAN+rVV10 was typically 35 to 45% narrower than by G₀W₀ in our tests."], "caution": "Some of these results are doubtful; see the notes after them.", "values": {"filled_shells": {"N 2p": {"electrons_per_atom": 3.5, "centre_eV": -5.13, "lower_mark_eV": -10.2, "upper_mark_eV": -2.2}, "H 1s": {"electrons_per_atom": 0.7, "centre_eV": -5.61, "lower_mark_eV": -10.0, "upper_mark_eV": -2.4}, "Ru 4d": {"electrons_per_atom": 6.9, "centre_eV": -2.09, "lower_mark_eV": -6.7, "upper_mark_eV": -0.1}, "C 2p": {"electrons_per_atom": 2.7, "centre_eV": -5.33, "lower_mark_eV": -9.9, "upper_mark_eV": -1.7}, "O 2p": {"electrons_per_atom": 4.4, "centre_eV": -5.95, "lower_mark_eV": -8.7, "upper_mark_eV": -2.8}, "Cl 3p": {"electrons_per_atom": 5.6, "centre_eV": -1.0, "lower_mark_eV": -2.5, "upper_mark_eV": -0.1}}, "shares_within_0.3_eV_of_the_valence_band_top_percent": {"Ru 4d": 42, "Cl 3p": 41, "C 2p": 7, "O 2p": 6, "N 2p": 1, "the rest": 2}, "shares_within_0.3_eV_of_the_conduction_band_bottom_percent": {"C 2p": 69, "N 2p": 23, "Ru 4d": 2, "Cl 3p": 2, "O 2p": 1, "the rest": 4}, "shares_of_the_highest_filled_state_percent": {"Ru 4d": 45, "Cl 3p": 36, "C 2p": 9, "O 2p": 5, "N 2p": 2, "the rest": 2}, "shares_of_the_lowest_empty_state_percent": {"C 2p": 68, "N 2p": 25, "Cl 3p": 2, "O 2p": 2, "Ru 4d": 1, "the rest": 3}}, "structure": {"cell": {"a": 6.268, "b": 7.969, "c": 12.256, "alpha": 87.11, "beta": 82.21, "gamma": 78.3}, "sites": [["N", "2i", 0.0298, 0.0739, 0.1916], ["N", "2i", 0.3484, 0.9717, 0.7004], ["H", "2i", 0.0857, 0.5429, 0.6862], ["H", "2i", 0.1684, 0.0782, 0.4623], ["H", "2i", 0.251, 0.0315, 0.9073], ["H", "2i", 0.2597, 0.4846, 0.2042], ["H", "2i", 0.3088, -0.022, 0.0868], ["H", "2i", 0.2657, 0.3572, 0.4934], ["H", "2i", 0.3808, 0.5792, 0.6024], ["H", "2i", 0.4664, 0.2402, 0.0853], ["H", "2i", 0.4194, 0.8745, 0.3351], ["Ru", "2i", 0.1271, 0.1374, 0.8134], ["C", "2i", -0.0008, 0.3535, 0.2608], ["C", "2i", 0.0685, 0.7467, 0.0751], ["C", "2i", 0.0828, 0.7947, 0.7448], ["C", "2i", 0.1961, 0.3693, 0.1986], ["C", "2i", 0.2227, 0.088, 0.1341], ["C", "2i", 0.2914, 0.8209, 0.6838], ["C", "2i", 0.306, 0.2937, 0.8219], ["C", "2i", 0.3101, 0.2344, 0.1338], ["C", "2i", 0.3198, 0.1103, 0.4216], ["C", "2i", 0.3764, 0.2653, 0.4394], ["C", "2i", 0.4274, 0.7, 0.6138], ["C", "2i", 0.4611, 0.9957, 0.351], ["O", "2i", 0.1843, 0.68, 0.002], ["O", "2i", 0.4244, 0.3834, 0.8325], ["Cl", "2i", 0.0657, 0.7407, 0.3508]], "relaxed_in": "r²SCAN+rVV10", "starting_structure": "a measured one from the Crystallography Open Database"}, "ground_state": {"method": "r²SCAN+rVV10", "program": "our DFT code", "energy_above_hull_meV_per_atom": 224, "magnetic_order": "none"}, "notes_on_the_results": {"notes": ["What a shell has below the lowest energy that is counted, as in the 2s bands of N, O and F, is left out, so its count can be short. That limit may run through a band here, so the marks and centres of N 2p and H 1s may depend on it.", "The remaining notes are on the crystal's structure and ground state.", "Its volume ends 8% smaller than in the measured structure from which it began. The calculation leaves out thermal and zero-point expansion."]}, "run_times": {"this_property": ["Our DFT code, r²SCAN+rVV10 single point with density of states (54 atoms, 48 k-points, 315-point k-mesh for the density of states): 2.3 min on 16 vCPUs (AMD EPYC)."]}}